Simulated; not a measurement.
{"formula": "C13H11NSSe", "space_group": "P-1", "property": "relaxed structure and formation energy", "method": {"name": "r²SCAN+rVV10", "program": "dft", "known_error": "On molecular and organic crystals with hydrogen in our tests, none with a Hubbard U, it put 14 formation energies 0.1 eV per atom below their measured enthalpies, and made volumes 5% too small, on average. Its competing phases and elements may have used any of our builds. Put on one zero, their energies agreed within 0.13 meV per atom in nine of ten, but about one magnetic run in fifty ended in another state."}, "notes": ["The hull is built from a list of measured and predicted phases of these elements, in the same method. Most of those were relaxed by a learned potential and then loosely by DFT, which in a few left the potential's cell as it was.", "The formation energy leaves out zero-point energy, which matters with so much hydrogen.", "The cohesive energy is relative to free atoms, and not to free molecules.", "An organic compound can lie far above the hull and still keep, since its bonds change only over high barriers.", "The groups are judged by their atoms' distances, and leave out bonds to metals.", "A label such as C1 counts that element's sites, in the structure's order.", "Our list of phases has no other structure of this formula, so none was compared.", "In a crystal of molecules, the gap in r²SCAN+rVV10 was typically 35 to 45% narrower than by G₀W₀ in our tests."], "structure": {"cell": {"a": 8.553, "b": 8.679, "c": 9.138, "alpha": 75.76, "beta": 70.74, "gamma": 62.7}, "sites": [["C", "2i", 0.1215, 0.1902, 0.4589], ["C", "2i", 0.1222, 0.0655, 0.5956], ["C", "2i", 0.1312, 0.9571, 0.708], ["C", "2i", 0.1865, 0.3298, 0.8052], ["C", "2i", 0.1897, 0.4803, 0.8238], ["C", "2i", 0.2282, 0.1835, 0.9179], ["C", "2i", 0.2333, 0.4908, 0.9561], ["C", "2i", 0.2722, 0.6548, 0.0932], ["C", "2i", 0.2729, 0.189, 0.0471], ["C", "2i", 0.2757, 0.3427, 0.071], ["C", "2i", 0.3153, 0.517, 0.2153], ["C", "2i", 0.3164, 0.3605, 0.2024], ["C", "2i", 0.3598, 0.7543, 0.3367], ["H", "2i", 0.0364, 0.3242, 0.4862], ["H", "2i", 0.0768, 0.1646, 0.372], ["H", "2i", 0.1473, 0.8565, 0.806], ["H", "2i", 0.1549, 0.3216, 0.7026], ["H", "2i", 0.1617, 0.5933, 0.7372], ["H", "2i", 0.2267, 0.0652, 0.9004], ["H", "2i", 0.2228, 0.8538, 0.3378], ["H", "2i", 0.2684, 0.7797, 0.0997], ["H", "2i", 0.3094, 0.075, 0.1319], ["H", "2i", 0.4036, 0.7662, 0.4311], ["H", "2i", 0.4559, 0.768, 0.2268], ["N", "2i", 0.2334, 0.6429, 0.9703], ["Se", "2i", 0.3756, 0.1703, 0.3639], ["S", "2i", 0.3655, 0.538, 0.3786]], "relaxed_in": "r²SCAN+rVV10", "before_relaxation": {"source": "a measured one from the Crystallography Open Database", "space_group": "P-1", "cell": {"a": 8.611, "b": 8.824, "c": 9.259, "alpha": 75.17, "beta": 71.03, "gamma": 63.78}, "sites": [["C", "2i", 0.1232, 0.1908, 0.4612], ["C", "2i", 0.1257, 0.0636, 0.5986], ["C", "2i", 0.1346, 0.9581, 0.7078], ["C", "2i", 0.1906, 0.3298, 0.8088], ["C", "2i", 0.1932, 0.478, 0.8276], ["C", "2i", 0.2312, 0.1856, 0.9216], ["C", "2i", 0.2355, 0.488, 0.9596], ["C", "2i", 0.273, 0.6495, 0.0952], ["C", "2i", 0.2747, 0.1904, 0.0497], ["C", "2i", 0.2765, 0.3431, 0.073], ["C", "2i", 0.3141, 0.5142, 0.2175], ["C", "2i", 0.3153, 0.36, 0.2056], ["C", "2i", 0.3537, 0.7496, 0.341], ["H", "2i", 0.046, 0.3066, 0.4898], ["H", "2i", 0.0759, 0.1692, 0.3877], ["H", "2i", 0.1417, 0.8735, 0.7955], ["H", "2i", 0.1615, 0.3243, 0.7203], ["H", "2i", 0.1664, 0.5746, 0.7513], ["H", "2i", 0.2283, 0.0837, 0.9084], ["H", "2i", 0.2327, 0.8318, 0.3358], ["H", "2i", 0.2724, 0.7551, 0.1031], ["H", "2i", 0.3039, 0.0915, 0.1233], ["H", "2i", 0.3874, 0.7707, 0.4231], ["H", "2i", 0.4376, 0.7623, 0.2422], ["N", "2i", 0.236, 0.6388, 0.9728], ["Se", "2i", 0.372, 0.172, 0.366], ["S", "2i", 0.3599, 0.5353, 0.3815]]}}, "values": {"formation_energy_eV_per_atom": 0.11, "energy_above_hull_meV_per_atom": 273, "cohesive_energy_eV_per_atom": 4.95, "band_gap_eV": 2.29, "gap_is_direct": false, "least_direct_gap_eV": 2.33, "density_g_per_cm3": 1.72, "volume_Å3_per_atom": 10.47, "magnetic_order": "none", "covalent_groups_of_non_metals_per_formula_unit": {"C13H11NSSe": 1}, "dimensions_of_bonding": 0, "is_polar": false, "nearest_neighbours_Å": {"C–H": 1.08, "C–C": 1.21, "C–N": 1.31, "C–S": 1.75, "C–Se": 1.92}, "neighbours": {"C1": "2 H at 1.09 Å (109° apart), 1 C at 1.44 Å and 1 Se at 2.00 Å (C–C–Se 108°)", "C2": "2 C at 1.21 and 1.44 Å (177° apart)", "C3": "1 H at 1.08 Å and 1 C at 1.21 Å", "C4, C5, C6 and C9": "1 H at 1.08 Å and 2 C at 1.37 to 1.42 Å (C–C–C 120 to 121°)", "C7": "1 N at 1.36 Å and 2 C at 1.41 and 1.43 Å", "C8": "1 H at 1.08 Å, 1 N at 1.31 Å and 1 C at 1.42 Å (N–C–C 124°)", "C10": "3 C (2 at 1.42 and 1 at 1.43 Å)", "C11": "2 C at 1.39 and 1.42 Å (118° apart) and 1 S at 1.75 Å", "C12": "2 C at 1.39 and 1.42 Å (120° apart) and 1 Se at 1.92 Å", "C13": "3 H at 1.09 Å and 1 S at 1.80 Å", "H1, H2, H3, H4, H5, H6, H7, H8, H9, H10 and H11": "1 C at 1.08 to 1.09 Å", "N": "2 C at 1.31 and 1.36 Å (119° apart)", "Se": "2 C at 1.92 and 2.00 Å (96° apart)", "S": "2 C at 1.75 and 1.80 Å (103° apart)"}, "lowest_mixture_of_other_formulas": [{"formula": "C", "share_of_atoms": 0.417}, {"formula": "CH4", "space_group": "I-43m", "share_of_atoms": 0.324, "formation_energy_eV_per_atom": -0.258, "structure_is_from": "the Materials Project"}, {"formula": "(NH4)2Se5", "space_group": "P2_1/c", "share_of_atoms": 0.111, "formation_energy_eV_per_atom": -0.278, "structure_is_by_analogy": true}, {"formula": "(NH4)2S5", "space_group": "P2_1/c", "share_of_atoms": 0.097, "formation_energy_eV_per_atom": -0.3, "structure_is_from": "the Materials Project"}, {"formula": "(NH4)2S", "space_group": "Fm-3m", "share_of_atoms": 0.051, "formation_energy_eV_per_atom": -0.377, "structure_is_from": "OQMD"}], "energy_above_that_mixture_meV_per_atom": 273}, "measured": ["Measured at 125 K: a = 8.611 Å, b = 8.824 Å, c = 9.259 Å, α = 75.17°, β = 71.03° and γ = 63.78° (Boryczka et al., New Journal of Chemistry, 2001; COD 7051146). The relaxed volume is 4.4% smaller. In the measured cell, the relaxed fractional coordinates put every atom but H within 0.08 Å of its measured place, and every H within 0.21 Å. A measured place of H is often rough, above all where it was found with X-rays, which hardly see H and put it too near the atom that it is bonded to."], "notes_on_the_results": {"notes": ["DFT reaches this structure both by itself and after a learned potential has taken the relaxation's first steps. No distortion of lower symmetry was looked for, except any that an order of spins or orbitals brings, so the crystal may be unstable against one.", "The strongest bonds, judged by their lengths, form separate C₁₃H₁₁NSeS groups, and the shortest contact between those is H–N at 2.08 Å. Between atoms other than H it is C–N at 3.15 Å.", "The formation energy is relative to graphite, H₂ molecules, N₂ molecules, trigonal Se and orthorhombic S₈.", "No moments survive from a start with parallel spins.", "The band gap is indirect, from the zone-boundary point k = (0.5, 0.5, 0.5) to the zone-boundary point k = (0, 0, 0.5). The least direct gap lies at the zone-boundary point k = (0.5, 0.5, 0.5). Here k is in the reciprocal axes of the conventional cell."]}, "run_times": {"relaxation_and_ground_state": ["The learned potential PET-MAD, first guess at the structure, which DFT may not use (54 atoms): 22 s on 4 vCPUs (Intel Xeon).", "r²SCAN+rVV10 single point, 2 runs (54 atoms, 18 k-points, spin-polarised): 13 to 18 s each on 16 vCPUs (Intel Xeon).", "r²SCAN+rVV10 relaxation, 4 runs (54 atoms): from 8 s (3×3×3 k-mesh, 2 steps) to 27 s (12 k-points, 13 steps) on 16 vCPUs, summing to 87 s.", "r²SCAN+rVV10 single point with band energies, 2 runs (54 atoms, 3×3×3 k-mesh): 31 s (bands at 75 k-points) and 47 s (bands at 97 k-points) on 16 vCPUs (Intel Xeon).", "Together these used 54 vCPU-minutes."]}}